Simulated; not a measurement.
{"formula": "TiPd5Si", "space_group": "P4/mmm", "property": "electron–phonon coupling and superconductivity", "method": {"name": "An attempt at harmonic phonons and their coupling to the electrons by linear response in r²SCAN, without spin–orbit coupling, and then at the isotropic Eliashberg equations, with an assumed μ* of 0.13, the conventional value (arXiv:cond-mat/9604124), which we take at the phonons' root mean square energy", "program": "dft", "known_error": "In our tests on 39 superconductors it gave 0.3 to 5.5 times the measured transition temperature, and typically 1.3 times, on 20 its λ was typically 1.5 times the value inferred from experiment, and a few metals that hardly superconduct, or don't, got transitions of up to 12 K."}, "notes": ["The DFT code relaxed the crystal again in r²SCAN, where its volume is the same. Linear response gave its harmonic phonons and their coupling to the electrons, on a mesh that stands for a supercell 12 Å wide. The electrons' smearing of 0.4 eV, with which the phonons were calculated, can hide a weak charge-density wave. For the sums over the Fermi surface, the phonons and their coupling were interpolated onto a much denser mesh."], "caution": "Some of these results are doubtful; see the notes after them.", "values": {"electron_phonon_coupling_lambda": null, "superconducting_temperature_K": null}, "structure": {"cell": {"a": 3.927, "c": 6.777}, "sites": [["Ti", "1a", 0, 0, 0], ["Pd", "1c", 0.5, 0.5, 0], ["Pd", "4i", 0, 0.5, 0.2861], ["Si", "1d", 0.5, 0.5, 0.5]], "relaxed_in": "r²SCAN", "starting_structure": "a calculated one from the Alexandria database"}, "ground_state": {"method": "r²SCAN", "program": "dft", "energy_above_hull_meV_per_atom": 0, "magnetic_order": "antiferromagnetic", "kind_of_order_is_decided_in_this_method": false}, "notes_on_the_results": {"notes": ["No value is given. The ground state has moments, which a run in PBEsol didn't keep, and this calculation is of the crystal without them.", "The run's numbers follow all the same. They may be far off.", "Coupling: λ = 0.15, with 0.37 states per eV per atom at r²SCAN's Fermi level. The phonons that couple have a logarithmic mean of 18.6 meV and a root mean square of 22.6 meV, so λ⟨ω²⟩ = 74 meV². That product goes inversely as the mass of the atoms that move, so it weighs light atoms most, and compares the strength of scattering only between crystals of like masses. The highest phonon is 45.3 meV.", "Phonons under 19.8 meV give half of λ. By wavevector, the 37% of the zone that couples most strongly gives half. The three lowest of the 21 branches give 20%. By the atoms that move, Ti gives 0.03, Pd gives 0.10 and Si gives 0.02.", "Transition: the isotropic Eliashberg equations give none down to 0.1 K with an assumed repulsion of μ* = 0.13, or even 0.10.", "The coupling makes the electrons 1 + λ = 1.15 times as heavy, and with that their heat capacity over the temperature is γ = 6.98 mJ/(mol K²) per formula unit. The bands alone give a plasma energy of E = 2.7 eV and a Fermi speed of v = 0.34 × 10⁶ m/s, in the mean over directions. With no isotropic transition, no gap, penetration depth or coherence length is given.", "With an eighth of the points on the mesh for the Fermi surface, λ comes out within 1%. The full mesh's density of states is within 3% of the converged one. The phonons' own mesh wasn't refined. At q = (0.5, 0, 0), q = (0.5, 0, 0.5), q = (0.5, 0.5, 0) and q = (0.5, 0.5, 0.5) in the reciprocal axes of the cell that is given, where a distortion would double the primitive cell, the phonons are merely interpolated, so an instability there could be missed.", "The remaining notes are on the crystal's structure and ground state.", "The magnetic order is undecided, since the lowest states are too close to rank with confidence. DFT often gives a metal weak moments that the real one lacks, so this one's may not be real."]}, "run_times": {"this_property": ["r²SCAN single point, 2 runs (7 atoms): 4 s (96 k-points) and 9 s (810 k-points) on 4 vCPUs.", "r²SCAN relaxation (7 atoms, 384 k-points, 4 steps): 7 s on 4 vCPUs (Intel Xeon 6975P-C).", "r²SCAN DFPT electron–phonon coupling with its ground state, Boltzmann resistivity and Eliashberg equations (7 atoms, 486 k-points, 18-point q-mesh, 9,216-point fine k- and q-mesh): 3.9 min on 60 vCPUs (AMD EPYC).", "Together these used 3.9 vCPU-hours."]}}